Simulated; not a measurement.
{"formula": "C12H14CdN4O7S", "space_group": "Cc", "property": "relaxed structure and formation energy", "method": {"name": "r²SCAN+rVV10", "program": "dft", "known_error": "On molecular and organic crystals with hydrogen in our tests, none with a Hubbard U, it put 14 formation energies 0.1 eV per atom below their measured enthalpies, and made volumes 5% too small, on average. Its competing phases and elements may have used any of our builds. Put on one zero, their energies agreed within 0.13 meV per atom in nine of ten, but about one magnetic run in fifty ended in another state."}, "notes": ["The hull is built from a list of measured and predicted phases of these elements, in the same method. Most of those were relaxed by a learned potential and then loosely by DFT, which in a few left the potential's cell as it was.", "The formation energy leaves out zero-point energy, which matters with so much hydrogen.", "An organic compound can lie far above the hull and still keep, since its bonds change only over high barriers.", "The groups are judged by their atoms' distances, and leave out bonds to metals.", "A label such as C1 counts that element's sites, in the structure's order.", "The formation energy is relative to hcp Cd, graphite, O₂ molecules, N₂ molecules, H₂ molecules and orthorhombic S₈.", "Our list of phases has no other structure of this formula, so none was compared.", "The gap in r²SCAN+rVV10 is typically 20 to 30% too narrow, by our tests."], "values": {"formation_energy_eV_per_atom": -0.233, "energy_above_hull_meV_per_atom": 421, "cohesive_energy_eV_per_atom": 4.56, "band_gap_eV": 2.69, "gap_is_direct": true, "least_direct_gap_eV": 2.69, "density_g_per_cm3": 1.94, "volume_Å3_per_atom": 10.34, "magnetic_order": "none", "covalent_groups_of_non_metals_per_formula_unit": {"C12H12N2S": 1, "NO3": 2, "H2O": 1}, "dimensions_of_bonding": 1, "is_polar": true, "nearest_neighbours_Å": {"O–H": 0.98, "C–H": 1.08, "O–N": 1.23, "C–N": 1.33, "C–C": 1.39, "C–S": 1.81, "Cd–N": 2.3}, "neighbours": {"Cd": "2 N at 2.30 and 2.35 Å, 3 O (1 at 2.31, 1 at 2.33 and 1 at 2.36 Å) and 1 S at 2.67 Å [CdN₂O₃S octahedron, angles 76 to 107°]", "C1, C4, C5, C7 and C10": "1 H at 1.08 to 1.09 Å and 2 C at 1.39 to 1.40 Å (C–C–C 120°)", "C2, C3 and C11": "1 H at 1.08 to 1.09 Å, 1 N at 1.33 Å and 1 C at 1.39 Å (N–C–C 120 to 121°)", "C6 and C8": "2 H at 1.09 to 1.10 Å (109° apart), 1 C at 1.50 Å and 1 S at 1.81 to 1.84 Å (C–C–S 111 to 114°)", "C9": "1 N at 1.33 Å and 2 C at 1.39 and 1.50 Å", "C12": "3 C (1 at 1.39, 1 at 1.40 and 1 at 1.50 Å)", "O1, O2, O4 and O5": "1 N at 1.23 to 1.24 Å", "O3 and O6": "1 N at 1.29 Å and 1 Cd at 2.33 to 2.36 Å (N–O–Cd 113 to 116°)", "O7": "2 H at 0.98 Å (106° apart) and 1 Cd at 2.31 Å", "N1 and N3": "3 O at 1.23 to 1.29 Å", "N2 and N4": "2 C at 1.33 Å (119° apart) and 1 Cd at 2.30 to 2.35 Å", "H1 and H12": "1 O at 0.98 Å, facing 1 O at 1.77 to 1.79 Å (O–H···O 175 to 177°)", "H2, H3, H4, H5, H6, H7, H8, H9, H10, H11, H13 and H14": "1 C at 1.08 to 1.10 Å", "S": "2 C at 1.81 and 1.84 Å (100° apart) and 1 Cd at 2.67 Å"}, "lowest_mixture_of_other_formulas": [{"formula": "NH4HCO3", "space_group": "Pccn", "share_of_atoms": 0.449, "formation_energy_eV_per_atom": -0.965, "structure_is_from": "the Materials Project"}, {"formula": "NH4CH2O2N", "space_group": "Ibam", "share_of_atoms": 0.247, "formation_energy_eV_per_atom": -0.731, "structure_is_from": "the Materials Project"}, {"formula": "C", "share_of_atoms": 0.24}, {"formula": "CdS", "space_group": "P6_3mc", "share_of_atoms": 0.051, "formation_energy_eV_per_atom": -0.786, "structure_is_from": "the Materials Project"}, {"formula": "N2", "space_group": "P4_2/mnm", "share_of_atoms": 0.013, "formation_energy_eV_per_atom": -0.047, "structure_is_from": "the Materials Project"}], "energy_above_that_mixture_meV_per_atom": 421}, "structure": {"cell": {"a": 7.39, "b": 30.304, "c": 8.011, "beta": 115.97}, "sites": [["Cd", "4a", -0.0008, 0.1749, -0.0029], ["C", "4a", 0.0266, 0.4708, 0.1742], ["C", "4a", 0.0735, 0.3603, 0.4559], ["C", "4a", 0.1215, 0.2878, 0.5457], ["C", "4a", 0.1504, 0.4421, 0.7609], ["C", "4a", 0.2185, 0.4833, 0.2001], ["C", "4a", 0.2454, 0.1015, 0.8798], ["C", "4a", 0.2802, 0.4732, 0.7445], ["C", "4a", 0.3158, 0.0798, 0.2422], ["C", "4a", 0.3806, 0.1409, 0.9452], ["C", "4a", 0.3958, 0.0019, 0.1883], ["C", "4a", 0.43, 0.2134, 0.0368], ["C", "4a", 0.4567, 0.0457, 0.2313], ["O", "4a", 0.0335, 0.134, 0.3614], ["O", "4a", 0.1419, 0.3365, 0.9086], ["O", "4a", 0.1732, 0.1926, 0.3107], ["O", "4a", 0.2082, 0.1783, 0.5886], ["O", "4a", 0.2664, 0.3786, 0.1531], ["O", "4a", 0.308, 0.3074, 0.1814], ["O", "4a", 0.4893, 0.2491, 0.4936], ["N", "4a", 0.1372, 0.1675, 0.4234], ["N", "4a", 0.1913, 0.3248, 0.5047], ["N", "4a", 0.2371, 0.3418, 0.0773], ["N", "4a", 0.3118, 0.1779, 0.9871], ["H", "4a", 0.1038, 0.2698, 0.0663], ["H", "4a", 0.133, 0.3902, 0.4239], ["H", "4a", 0.131, 0.1071, 0.7375], ["H", "4a", 0.2003, 0.4084, 0.7995], ["H", "4a", 0.2185, 0.2591, 0.5863], ["H", "4a", 0.2444, 0.0076, 0.6645], ["H", "4a", 0.2401, 0.0689, 0.3252], ["H", "4a", 0.3171, 0.459, 0.1842], ["H", "4a", 0.3324, 0.0722, 0.8821], ["H", "4a", 0.3737, 0.2434, 0.0712], ["H", "4a", 0.394, 0.1107, 0.2996], ["H", "4a", 0.3766, 0.2292, 0.4244], ["H", "4a", 0.43, 0.4633, 0.7665], ["H", "4a", 0.4798, 0.0632, 0.64], ["S", "4a", 0.1064, 0.0903, 0.0135]], "relaxed_in": "r²SCAN+rVV10", "before_relaxation": {"source": "a measured one from the Crystallography Open Database", "space_group": "Cc", "cell": {"a": 7.429, "b": 30.728, "c": 8.143, "beta": 116.8}, "sites": [["Cd", "4a", 0, 0.1757, 0], ["C", "4a", 0.017, 0.4722, 0.1716], ["C", "4a", 0.0717, 0.359, 0.4544], ["C", "4a", 0.1224, 0.2879, 0.5469], ["C", "4a", 0.1506, 0.4429, 0.7614], ["C", "4a", 0.2109, 0.4833, 0.2027], ["C", "4a", 0.244, 0.103, 0.8798], ["C", "4a", 0.2772, 0.4744, 0.7484], ["C", "4a", 0.3166, 0.081, 0.2376], ["C", "4a", 0.3806, 0.142, 0.9459], ["C", "4a", 0.389, 0.0035, 0.1837], ["C", "4a", 0.4329, 0.2132, 0.04], ["C", "4a", 0.4552, 0.0464, 0.2285], ["O", "4a", 0.0403, 0.1345, 0.3583], ["O", "4a", 0.1506, 0.336, 0.9164], ["O", "4a", 0.17, 0.1934, 0.3081], ["O", "4a", 0.2241, 0.177, 0.5843], ["O", "4a", 0.2626, 0.3775, 0.1576], ["O", "4a", 0.3162, 0.3076, 0.1876], ["O", "4a", 0.4916, 0.2495, 0.4923], ["N", "4a", 0.1446, 0.1674, 0.4208], ["N", "4a", 0.1917, 0.3241, 0.5037], ["N", "4a", 0.2417, 0.3413, 0.0836], ["N", "4a", 0.3123, 0.1782, 0.9899], ["H", "4a", 0.0755, 0.2668, 0.0639], ["H", "4a", 0.1172, 0.3847, 0.4252], ["H", "4a", 0.1477, 0.1075, 0.7521], ["H", "4a", 0.1964, 0.4144, 0.7922], ["H", "4a", 0.2028, 0.2631, 0.5822], ["H", "4a", 0.2589, 0.004, 0.6619], ["H", "4a", 0.2635, 0.0716, 0.3211], ["H", "4a", 0.2958, 0.4624, 0.1927], ["H", "4a", 0.3242, 0.0776, 0.8853], ["H", "4a", 0.3882, 0.2388, 0.0709], ["H", "4a", 0.3928, 0.1075, 0.2865], ["H", "4a", 0.3955, 0.2338, 0.4409], ["H", "4a", 0.4077, 0.467, 0.7708], ["H", "4a", 0.4727, 0.0564, 0.6426], ["S", "4a", 0.107, 0.0922, 0.012]]}}, "measured": ["Measured at 85 K: a = 7.429 Å, b = 30.728 Å, c = 8.143 Å and β = 116.80° (Inorganic Chemistry, 2007; COD 4308185). The relaxed volume is 2.8% smaller. In the measured cell, the relaxed fractional coordinates put every atom but H within 0.14 Å of its measured place, and every H within 0.23 Å. A measured place of H is often rough, above all where it was found with X-rays, which hardly see H and put it too near the atom that it is bonded to."], "notes_on_the_results": {"notes": ["DFT reaches this structure both by itself and after a learned potential has taken the relaxation's first steps. No distortion of lower symmetry was looked for, except any that an order of spins or orbitals brings, so the crystal may be unstable against one.", "Through its 3 O and 1 S, Cd shares corners with 2 N. Through their 3 O, N1 and N3 each share a corner with 1 Cd. That count leaves out C.", "The strongest bonds, judged by their lengths, form chains, and the shortest contact between those is O–H at 1.77 Å. Between atoms other than H it is O–O at 2.74 Å.", "No moments survive from a start with parallel spins.", "The band gap is direct, at the zone-boundary point k = (0, 1, 0). The valence bands are as high at the zone-boundary point k = (0.5, 0.5, 0), to within 0.01 eV. Here k is in the reciprocal axes of the conventional cell."]}, "run_times": {"relaxation_and_ground_state": ["The learned potential PET-MAD, first guess at the structure, which DFT may not use (78 atoms): 75 s on 4 vCPUs (AMD EPYC).", "r²SCAN+rVV10 single point, 2 runs (78 atoms, 12 k-points, spin-polarised): 23 to 29 s each on 16 vCPUs (AMD EPYC).", "r²SCAN+rVV10 relaxation, 3 runs (78 atoms): from 45 s (60 k-points, 2 steps) to 53 s (12 k-points, 12 steps) on 16 vCPUs (AMD EPYC), summing to 2.4 min.", "r²SCAN+rVV10 single point with band energies, 2 runs (78 atoms, 12 k-points): 35 s (bands at 41 k-points) and 44 s (bands at 44 k-points) on 16 vCPUs (AMD EPYC).", "Together these used 79 vCPU-minutes."]}}